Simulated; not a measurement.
{"film": "NiSi", "face": "NiSi(010)", "precursor": "NiCl2", "co_reactants": ["SiHCl3", "H2"], "about": "A calculated cycle of thermal atomic layer deposition (ALD), in growth on one face of the film itself, so it says nothing of nucleation on another material. Its values are calculated, and use a measurement only where they say so. The precursor and the process may never have been tried, and volatility wasn't calculated. * marks an adsorbed species, (g) a gas and (s) a solid. Formulas show which atoms are joined, and no multiple bonds.", "caveat": "In rev-vdW-DF2's tests of this slab with Cl, CO and an adatom, a finer k-mesh than the energies' moved an energy of adsorption by up to 0.01 eV (0.9%), a wider cell (where the site was the same) by 0.05 eV (3.9%), and more held layers by 0.03 eV (2.3%), where the percentages are of those energies' mean size. Large adsorbates in the wide cell also shift the top atoms sideways, by up to 0.5 Å, which those tests don't cover. ", "series": ["Thermal ALD on NiSi(010) with SiHCl3 and then H2, in which the metal's precursor changes", "Thermal ALD on NiSi(010) from NiCl2, in which the co-reactant changes", "Thermal ALD from NiCl2 and SiHCl3 and then H2, in which the film or its face changes"], "conditions": "NiCl2 at 10 Pa for 2 s, then SiHCl3 at 100 Pa for 10 s, then H2 at 100 Pa for 10 s, each followed by 5 s in vacuum. Single NiCl2 units are in equilibrium with larger molecules, which are taken to land as such units with no barrier.", "method": {"slab": "The slab was cut from the crystal at rev-vdW-DF2's lattice (a = 5.156, b = 3.364, c = 5.600 Å), and is 6.7 Å thick, with its lowest 40% of atoms held and Ni and Si outermost. In rev-vdW-DF2 its surface energy is 16% above that of the lowest face that was tried, (111), at chemical potentials midway between those of the film's equilibria with its two neighbouring solids.", "dft": "Plane-wave PAW DFT in our DFT code. Each adsorbed fragment and each step was calculated alone on a slab about 11 to 14 Å wide. Learned potentials proposed poses and paths, and rev-vdW-DF2 gave the structures and the adsorbates' harmonic vibrations. r²SCAN+rVV10, optB88-vdW and RPBE are single points on those. optB88-vdW is close kin to rev-vdW-DF2, so their agreement shows little. RPBE has no dispersion, and can leave a molecule unbound on those structures, which acts as a false barrier to its landing, so its kinetics means little for bulky precursors.", "network": "The steps were listed by rule: the loss of each ligand, the scissions of small fragments, chosen transfers of H and of ligands, and the ways to volatile products. A step outside that list may be faster. A metal complex or silane that any of our cycles doses is taken only in the pose in which it lands, even where a step makes it on the face. Some have a form that is lower by 0.2 to about 2 eV, so such a step can be far too slow.", "rates": "Harmonic transition-state theory, on the adsorbates' own modes less a saddle's lowest, with those under 50 cm⁻¹ raised to that, and ideal gases with their full entropy. There's no tunnelling, and equivalent paths count once. Diffusion and a molecule's landing in its adsorbed state are assumed to have no barrier. An atom joins or leaves a solid, with no barrier, as a bare adatom. On a flat face a lone one usually lies well above the solid, so the last ligand may leave more easily at a real step or island. A metal atom can also do so with one of the face's O, as at a kink, and in a further run with one halogen. Either can give etching, which may or may not be real. Where DFT's layers of a compound film's own elements, or of Al or Zn, gather into islands, atoms also pass straight between those and the solids, which can speed etching as well as growth, though a step's values are a lone adatom's. Other atoms first have to leave theirs.", "simulation": "Our own mean-field rate equations, with 15 sites a nm² and nothing fitted to measurements, ran from the clean face for up to 100 cycles. Residues can go on building up for thousands, so even a growth that isn't marked as still changing may later fall, or stop. By-products never return, one with a metal, Si or B but no C or H leaves no faster than its vapour pressure in that functional allows (where it isn't also a reactant, and the calculated solids and 100 Pa of O2 can make it up; RPBE's is often many powers of ten above the others', and can give false etching), and the face keeps its structure. In a cycle, residues stay on top and block the face, and a solid that their chemical potentials favour is only noted. The precursor was also run by itself, on the steps that all its cycles on this face share, and once more with its metal's carbides, nitrides, oxides and phosphides free to grow and one atomic layer of the film within reach. Any carbon of its own can also become graphite, with no barrier, in a third such run, and in no other. In those three its own O, and its N except on a nitride, are crowded as its other fragments are. No other solid has a surface of its own, so the model can miss the growth of an oxide that ends a real window. The cycles ended sooner only where they repeated exactly, or were very slow to integrate. Any others are marked as still changing if their deposit varied by over 5% plus 0.005 atoms a nm² in the last 30, unless they swing. A swing's mean can depend on the time steps. The metal and each calculated compound of the film's two elements can grow, with no barrier to nucleation or to mixing, though a bare metal atom reaches a compound only through its pure solid, and one atomic layer of the earlier film can react in each cycle, or in the whole of a reactant's run by itself. Many windows rest on that depth. Si or B that nothing takes up stays adsorbed, so its dose limits itself by assumption. Bare foreign adatoms that are under 1e-20 a site name no solid, unless the face also holds islands of them, or bare carbon chains.", "crowding": "A fragment's binding weakens as in DFT's layers of it, or of one with the same two or more atoms other than H, and steeply beyond the densest, which a small cell can make too sharp for a large ligand. Any other, and NH3, is raised by the layer's spreading pressure times its van der Waals footprint, and if it's volatile by at most its binding. Any attraction in DFT's layers is left out, unless single atoms gather into islands. A gas with a calculated vapour pressure counts as volatile above 1e-4 Pa, a sharp switch that can itself start or stop the growth. Only this cycle's own layers lend their curves, so another cycle on this face may crowd the same fragment differently. A molecule that may lie on top of the layer takes almost no room, so one that evaporates slowly can pile up past a layer. A metal complex's saddle is raised as its reactants are, and any other by the mean of its two sides. There are no hydrogen bonds between unlike species, so NH3 and H2O are hindered too much. In 5678 of our rev-vdW-DF2 calculations of a fragment or a saddle in a layer of another, made after this rule was chosen, the mean rise was 0.52 eV, and 0.80 eV by this rule, whose mean error was 0.50 eV (77% of the rises' mean size). 40% of those layers were of O, CO, Cl or F, and 75% on pure metals. A full layer can jam, since a step's products need their whole size in it, which can give a false lack of growth. Growth can be very sensitive to those sizes: making one residue 7% smaller cut one cycle's a hundredfold, and giving fragments that differ only in H their own sizes, in place of one, moved some onsets by over 200 K, in several functionals alike. The model also assumes that H crowds only H, that bare metal atoms crowd only each other, that a co-reactant's own O, N, halogen, Si, B, Al or Zn species crowd only each other (but for O beside a halide or oxide precursor), and that all the rest crowd each other. In DFT's layers those groups do crowd each other. The assumption stands in for a real layer's defects and for reactions on top of it, so the groups' amounts can add up to more than a real face holds. One further run has a single group."}, "checks_against_measurements": ["This model missed our pass mark against published processes (70% of each outcome right, and temperatures within 50 K, better than guessing their median and 75% in order). So did an earlier version, whose cases guided its changes. It ran at its own doses, on flat faces, and is fitted to no case, but wasn't built blind to any. Growth counted, self-limited or not, at any temperature that the paper tried, unless one foreign solid stayed favoured. The figures are rev-vdW-DF2's. Its new cases are too few for a pass. Of 6 processes that grew the metal, it grew it in 3, but all of those are just old cases with one more dose. In 6 that grew an oxide or a nitride, it grew no metal, but nothing else either. For 7 precursors, its temperatures of decomposition were a mean 219 K from the published ones (42% of the absolute temperature; +162 K with its sign), or 120 K (23%; +40 K) if their carbon can become graphite, against 85 K for guessing their median. Many of the published ones are only upper bounds, and one is disputed. On the old cases, which are no test of the changes, it grew the metal in 19 of the 24 that did (RPBE in 4, and rev-vdW-DF2 in 2 if every adsorbate crowds every other), and wrongly in 3 of the 11 that didn't. It was off by 78 K (16%; +58 K) in 18 lowest reported temperatures of growth, against 47 K for guessing, and by 267 K (50%; +255 K) in 8 of decomposition, or 126 K (24%; +37 K) with graphite, against 86 K. Temperatures outside 50 to 650 °C count as those ends, and without graphite 9 of the 15 precursors didn't decompose below 650 °C. Most of the processes that grew the metal burn the ligands of Ru, Rh or Ir, and none confirms the model's growth from a chloride, or of a silicide or an aluminide.", "The model also missed our pass mark on published processes for Co, Cu, Ni, Pt, W and four nitrides, with no silicide or aluminide among them. They were listed beforehand, but the model was then changed after runs on closely related cycles, and a few weren't calculated. In rev-vdW-DF2 it grew the metal in 13 of 15 that did (7 if every adsorbate crowds every other, and 4 in RPBE), though two of those were only a Cu precursor's own decomposition. The count stayed at 13 until more of nitrogen's steps were added, which made it 14, but that came after these results had been seen, so the gain is no test. It grew the metal in just 2 of 12 more that had been set aside as poorer tests. It grew a conducting nitride in 2 of 10 that did, and only from 450 °C. Of 28 that gave an oxide, another nitride or nothing, it wrongly grew the conductor in 11 (4 with that crowding), and nothing in 14. With O₂ or O₃ as the only co-reactant, all 12 processes of Co, Cu, Ni and W really gave oxides, but it gave the metal in 7. It was off by a mean 122 K (23% of the absolute temperature; +89 K with its sign) in 11 lowest reported temperatures of growth, most of all on the nitrides, against 79 K for guessing their median. In 11 temperatures of decomposition, many only bounds and none on Cu or Ni, it was off by 264 K (51%; +264 K), or 135 K (26%; +84 K) with graphite, against 66 K. Those figures count as 650 °C the 2 that didn't grow below that, and the 7 that didn't decompose (1 with graphite).", "Against the tabulated enthalpies of 26 whole reactions of 12 precursors (halides, carbonyls and RuO₄), for each molecule of precursor, the mean absolute error was 1.57 eV (47% of the mean size) in rev-vdW-DF2, 1.59 (47%) in r²SCAN+rVV10, 1.94 (57%) in optB88-vdW and 1.76 (52%) in RPBE. Every one was too far uphill in every method, so the methods' spread doesn't show this error. VASP repeated three of them in all but RPBE, and was a further 0.05 to 0.36 eV uphill (2% to 13% of the error). In rev-vdW-DF2, 93 differences between them of over 0.3 eV (5.1 on average) were 15% off, and 95% had the right sign. So rev-vdW-DF2 missed our pass mark (0.5 eV and 15%). For 3 that burn two precursors' ligands, the mean absolute error was 5.53 eV (8.9% of the mean size) in rev-vdW-DF2, 4.46 (7.1%) in r²SCAN+rVV10, 5.67 (9.1%) in optB88-vdW and 4.88 (7.8%) in RPBE. So rev-vdW-DF2 missed our pass mark (the same).", "Against 15 barriers of small molecules on Ru, Rh, Ir and NiAl, derived from measurements (three are those of functionals that match molecular beams, one of them RPBE), the mean absolute error was 0.41 eV (46% of the mean size) in rev-vdW-DF2, 0.50 (55%) in r²SCAN+rVV10, 0.35 (39%) in optB88-vdW and 0.16 (18%) in RPBE. On average rev-vdW-DF2 put the 7 from the gas 0.56 eV (77%) too low, the 5 splittings on the surface 0.29 eV (31%) too low and the 3 recombinations 0.28 eV (22%) too high. In rev-vdW-DF2, 29 differences between them of over 0.2 eV (0.87 on average) were 58% off, and 86% had the right sign. So rev-vdW-DF2 missed our pass mark (0.2 eV and 25%, with differences under 50% off and 85% right in sign). RPBE met it. Trends between faces are barely tested. No measured case had a halogen, a precursor or a large ligand, or was on Mo or a silicide.", "Against 9 binding energies of H, O and small molecules on Ru, Rh and Ir, derived from measurements, the mean absolute error was 0.33 eV (29% of the mean size) in rev-vdW-DF2, 0.49 (43%) in r²SCAN+rVV10, 0.33 (29%) in optB88-vdW and 0.29 (25%) in RPBE. In rev-vdW-DF2, all of them were too strong. RPBE's error is mostly that of NH₃ and two alkanes, which it binds too weakly or not at all. In rev-vdW-DF2, 7 differences between them of over 0.2 eV (0.61 on average) were 25% off, and 100% had the right sign. So rev-vdW-DF2 missed our pass mark (0.2 eV and 25%, with differences under 50% off and 85% right in sign). Trends between faces are barely tested. No measured case had a halogen, a precursor or a large ligand, or was on Mo or a compound."], "this_network": {"fragments": 23, "steps": {"with a saddle": 28, "with no saddle on their lowest proposed path": 1, "with an estimated top": 1, "dropped, since a fragment of theirs falls apart by itself": 1}, "layers": 7}, "how_steps_are_given": "Each functional's list is the reaction energy and the barrier (electronic, in eV), and log10 of the rate constant per second at 200, 300 and 400 °C. All are for the bare face, and count from reactants that lie apart, so crowding changes them. A rate is the constant times each reactant's coverage, and a landing's is for one site at its dose's pressure. The bonds and the prefactor are rev-vdW-DF2's, and the prefactor goes with the electronic barrier at 300 °C. The lists of fastest steps rank only scissions, chosen transfers and desorption, and not additions or most other reverse steps, which may be faster.", "cycle": {"simulation": "rev-vdW-DF2's at 150 °C", "outcome": "self-limited growth, off the film's composition; a dose converts or removes nearly all of the main solid within reach, so the amounts may depend on that assumed depth", "its last cycle's balance for each Ni atom, to two figures, without traces but with side reactions, which an endless supply of gas can make huge": "0.5 [NiCl2]2(g) + 3.9 SiHCl3(g) → 0.49 Ni2Si(s) + 3.4 SiCl4(g) + 1.9 H2(g)", "route": "One closed route along that cycle's net flows, for one unit of Ni2Si. Others run beside it, so its net reaction needn't be the balance. On balance this route takes up no H2.", "net": {"reaction": "[NiCl2]2(g) + 8 SiHCl3(g) → Ni2Si(s) + 7 SiCl4(g) + 4 H2(g)", "electronic energy, and free energy at 200, 300 and 400 °C with each gas at 1 bar, in eV": {"rev-vdW-DF2": [-6.35, -6.49, -6.49, -6.49], "r²SCAN+rVV10": [-5.79, -5.94, -5.94, -5.94], "optB88-vdW": [-5.92, -6.06, -6.06, -6.07], "RPBE": [-4.93, -5.08, -5.08, -5.08]}, "agreement": "The functionals agree on the sign at 300 °C, where they differ by up to 1.41 eV, or 24% of its mean size.", "by_other_methods": {"about": "Enthalpy at 298 K, partly from measurement. The gases and the solid's free atoms are in each method, in Gaussians, with rev-vdW-DF2's vibrations. The atoms condense by their elements' measured enthalpies of sublimation (CRC Handbook, 2000), and a compound forms from its elements in rev-vdW-DF2. It has no spin–orbit coupling, whose lowering of a heavy atom would put deposition further downhill. No rate or simulation uses it. Against the tabulated enthalpies of 12 reductions of gaseous halides and oxides by H₂, the mean absolute error was 0.46 eV (20% of the mean size) in ωB97M-V, 0.55 (23%) in ωB97M(2) and 0.35 (15%) in CCSD(T). So ωB97M-V missed our pass mark (0.5 eV and 15%). On the 26 reactions by which the slabs' methods were checked, the mean absolute error was 0.72 eV (21% of the mean size) in ωB97M-V, 0.85 (25%) in ωB97M(2) and 0.32 (9.4%) in CCSD(T). On the 3 that burn ligands, the mean absolute error was 1.68 eV (2.7% of the mean size) in ωB97M-V, 1.68 (2.7%) in ωB97M(2) and 0.32 (2.1%) in CCSD(T) (on the 1 that gave a value). No scored case had Rh or Ir. The double hybrid ωB97M(2) can break down on Ni and Co complexes: it gives 4.0 eV for Ni(CO)4 → Ni + 4 CO, over twice CCSD(T)'s 1.9. No scored case had Co.", "enthalpy_at_25_°C_eV": {"ωB97M-V": -5.84, "ωB97M(2)": -5.4}}}, "doses": [{"dose": "NiCl2", "sum": "[NiCl2]2(g) → 2 NiCl2*", "steps": [{"step": "[NiCl2]2(g) → 2 NiCl2*", "rev-vdW-DF2": [-6.62, 0.0, 3.5, 2.4, 1.1], "r²SCAN+rVV10": [0.0], "optB88-vdW": [-6.36, 0.0, 3.4, 2.2, 0.9], "RPBE": [-4.71, 0.0, 0.0, -1.1, -2.0]}]}, {"dose": "SiHCl3", "sum": "2 NiCl2* + 8 SiHCl3(g) → Ni2Si(s) + 7 SiCl4(g) + 4 H2(g)", "steps": [{"step": "SiHCl3(g) → SiHCl3*", "times": "8", "rev-vdW-DF2": [-1.02, 0.0, 4.8, 4.8, 4.8], "r²SCAN+rVV10": [-1.24, 0.0, 4.8, 4.8, 4.8], "optB88-vdW": [-0.98, 0.0, 4.8, 4.8, 4.8], "RPBE": [0.14, 0.14, -1.1, -0.7, -0.3]}, {"step": "SiHCl3* → SiCl3* + H*", "times": "8", "rev-vdW-DF2": [-0.49, 0.01, 12.4, 12.4, 12.4], "r²SCAN+rVV10": [-0.56, 0.0, 12.4, 12.4, 12.4], "optB88-vdW": [-0.56, 0.0, 12.5, 12.5, 12.5], "RPBE": [-0.63, 0.0, 12.6, 12.6, 12.6], "bonds_at_the_saddle": "Si–H 1.89 Å", "log10_prefactor": 12.5}, {"step": "SiCl3* → SiCl2* + Cl*", "rev-vdW-DF2": [-0.71, 0.1, 11.0, 11.2, 11.3], "r²SCAN+rVV10": [-0.87, 0.12, 10.9, 11.1, 11.2], "optB88-vdW": [-0.66, 0.17, 10.3, 10.6, 10.8], "RPBE": [-0.67, 0.31, 8.8, 9.4, 9.8], "bonds_at_the_saddle": "Si–Cl 2.67 Å", "log10_prefactor": 12.1}, {"step": "SiCl2* → SiCl* + Cl*", "rev-vdW-DF2": [0.41, 8.3, 9.1, 9.6], "r²SCAN+rVV10": [-0.32, 0.52, 7.1, 8.1, 8.8], "optB88-vdW": [-0.3, 0.41, 8.3, 9.1, 9.6], "RPBE": [-0.4, 0.43, 8.1, 8.9, 9.4], "bonds_at_the_saddle": "Si–Cl 2.30 Å", "log10_prefactor": 12.7}, {"step": "SiCl* → Cl* + Si*", "rev-vdW-DF2": [0.02, 0.48, 7.3, 8.2, 8.8], "r²SCAN+rVV10": [-0.08, 0.54, 6.7, 7.7, 8.4], "optB88-vdW": [0.05, 0.48, 7.3, 8.2, 8.8], "RPBE": [0.17, 0.63, 5.7, 6.9, 7.7], "bonds_at_the_saddle": "Si–Cl 2.17 Å", "log10_prefactor": 12.4}, {"step": "2 H* → H2*", "times": "4", "rev-vdW-DF2": [0.8, 1.15, 1.7, 3.8, 5.2], "r²SCAN+rVV10": [1.01, 1.35, -0.4, 2.0, 3.7], "optB88-vdW": [0.84, 1.24, 0.8, 3.0, 4.6], "RPBE": [0.77, 1.17, 1.5, 5.1], "bonds_at_the_saddle": "H–H 1.38 Å", "log10_prefactor": 13.9}, {"step": "H2* → H2(g)", "times": "4", "rev-vdW-DF2": [0.1, 0.1, 13.0, 13.1, 13.1], "r²SCAN+rVV10": [0.2, 0.2, 13.0, 13.1, 13.1], "optB88-vdW": [0.05, 0.05, 13.0, 13.1, 13.1], "RPBE": [-0.11, 0.0, 13.0, 13.1, 13.1], "log10_prefactor": 13.9}, {"step": "NiCl2* + SiCl3* → NiCl* + SiCl4*", "times": "7", "rev-vdW-DF2": [0.74, 0.74, 5.1, 6.6, 7.6], "r²SCAN+rVV10": [0.83, 0.83, 4.1, 5.7, 6.9], "optB88-vdW": [0.64, 0.64, 6.1, 7.4, 8.3], "RPBE": [0.29, 0.73, 4.5, 5.9, 6.9], "bonds_at_the_saddle": "Ni–Cl 3.87 Å, Cl–Si 2.76 Å", "log10_prefactor": 13.1}, {"step": "SiCl4* → SiCl4(g)", "times": "7", "rev-vdW-DF2": [0.39, 0.39, 12.1, 12.6, 13.0], "r²SCAN+rVV10": [0.46, 0.46, 11.4, 12.1, 12.5], "optB88-vdW": [0.5, 0.5, 10.9, 11.6, 12.1], "RPBE": [-0.28, 0.0, 13.0, 13.1, 13.1], "log10_prefactor": 16.1}, {"step": "NiCl* → Ni* + Cl*", "times": "2", "rev-vdW-DF2": [-0.16, 0.11, 11.3, 11.5, 11.7], "r²SCAN+rVV10": [-0.2, 0.12, 11.2, 11.4, 11.6], "optB88-vdW": [-0.16, 0.14, 11.0, 11.3, 11.4], "RPBE": [-0.18, 0.14, 11.0, 11.2, 11.4], "bonds_at_the_saddle": "Ni–Cl 2.29 Å", "log10_prefactor": 12.5}, {"step": "NiCl* + Cl* → NiCl2*", "times": "5", "rev-vdW-DF2": [0.52, 0.54, 6.5, 7.5, 8.2], "r²SCAN+rVV10": [0.62, 0.67, 5.2, 6.4, 7.3], "optB88-vdW": [0.56, 0.56, 6.4, 7.4, 8.2], "RPBE": [0.51, 0.53, 6.6, 7.6, 8.3], "bonds_at_the_saddle": "Ni–Cl 2.88 Å", "log10_prefactor": 12.3}, {"step": "Ni* → Ni(s)", "times": "2", "reaction_energy_eV": {"rev-vdW-DF2": 0.43, "r²SCAN+rVV10": 0.46, "optB88-vdW": 0.39, "RPBE": 0.47}}, {"step": "1/2 Ni(s) + Si* → 1/2 NiSi2(s)", "times": "4", "reaction_energy_eV": {"rev-vdW-DF2": -0.22, "r²SCAN+rVV10": -0.22, "optB88-vdW": -0.22, "RPBE": -0.21}}, {"step": "2/3 NiSi2(s) → 1/3 Ni2Si(s) + Si*", "times": "3", "reaction_energy_eV": {"rev-vdW-DF2": -0.15, "r²SCAN+rVV10": -0.14, "optB88-vdW": -0.12, "RPBE": -0.15}}]}]}, "competing_reactions": {"fastest_steps_of_each_reactant_and_ligand": {"NiCl2*": [{"step": "NiCl2* → NiCl* + Cl*", "rev-vdW-DF2": [-0.52, 0.02, 12.1, 12.1, 12.2], "r²SCAN+rVV10": [-0.62, 0.05, 11.7, 11.8, 11.9], "optB88-vdW": [-0.56, 0.0, 12.4, 12.4, 12.4], "RPBE": [-0.51, 0.02, 12.0, 12.1, 12.1], "bonds_at_the_saddle": "Ni–Cl 2.88 Å", "log10_prefactor": 12.3}, {"step": "NiCl2* + Si* → NiCl* + SiCl*", "rev-vdW-DF2": [-0.54, 9.0, 9.6, 10.1], "r²SCAN+rVV10": [-0.54, 0.46, 7.7, 8.6, 9.2], "optB88-vdW": [-0.62, 0.25, 10.0, 10.4, 10.8], "RPBE": [-0.69, 0.33, 9.1, 9.8, 10.2], "bonds_at_the_saddle": "Ni–Cl 2.21 Å, Cl–Si 2.74 Å", "log10_prefactor": 12.6}, {"step": "NiCl2* + SiCl3* → NiCl* + SiCl4*", "values": "as above"}, {"step": "NiCl2* → NiCl2(g)", "rev-vdW-DF2": [3.85, 3.85, -23.1, -16.1, -11.3], "r²SCAN+rVV10": [3.72, 3.72, -21.8, -15.0, -10.3], "optB88-vdW": [3.7, 3.7, -21.6, -14.9, -10.2], "RPBE": [2.68, 2.68, -10.8, -5.9, -2.5], "log10_prefactor": 17.7}], "SiHCl3*": [{"step": "SiHCl3* → SiCl3* + H*", "values": "as above"}, {"step": "SiHCl3* → SiHCl2* + Cl*", "rev-vdW-DF2": [-0.59, 0.27, 10.0, 10.5, 10.8], "r²SCAN+rVV10": [-0.68, 0.3, 9.6, 10.2, 10.6], "optB88-vdW": [-0.61, 0.25, 10.1, 10.6, 10.9], "RPBE": [-0.5, 0.26, 10.0, 10.5, 10.8], "bonds_at_the_saddle": "Cl–Si 3.03 Å", "log10_prefactor": 12.8}, {"step": "SiHCl3* → SiHCl3(g)", "rev-vdW-DF2": [1.02, 1.02, 6.6, 8.4, 9.6], "r²SCAN+rVV10": [1.24, 1.24, 4.2, 6.4, 7.9], "optB88-vdW": [0.98, 0.98, 7.0, 8.7, 9.9], "RPBE": [-0.14, 0.0, 13.0, 13.1, 13.1], "log10_prefactor": 17.3}], "H2*": [{"step": "H2* → H2(g)", "values": "as above"}, {"step": "H2* → 2 H*", "rev-vdW-DF2": [-0.8, 0.35, 9.9, 10.4, 10.8], "r²SCAN+rVV10": [-1.01, 0.33, 10.0, 10.5, 10.8], "optB88-vdW": [-0.84, 0.4, 9.4, 10.0, 10.4], "RPBE": [-0.77, 0.39, 9.4, 10.0, 10.4], "bonds_at_the_saddle": "H–H 1.38 Å", "log10_prefactor": 13.5}, {"step": "H2* + Cl* → HCl* + H*", "rev-vdW-DF2": [0.75, 0.85, 3.7, 5.1, 6.2], "r²SCAN+rVV10": [0.81, 0.89, 3.3, 4.8, 5.9], "optB88-vdW": [0.73, 0.87, 3.5, 5.0, 6.0], "RPBE": [0.67, 0.83, 3.9, 5.3, 6.3], "bonds_at_the_saddle": "H–H 1.16 Å, H–Cl 1.44 Å", "log10_prefactor": 12.6}]}, "the_precursor_alone": {"about": "One dose and purge of the precursor on the clean face at 400 °C, in rev-vdW-DF2's simulation.", "gases_given_off_less_taken_up_per_nm2": {"NiCl2(g)": -33, "Cl2(g)": 16, "SiCl4(g)": 7.5, "[NiCl2]2(g)": -0.13, "SiCl2(g)": 0.014}, "left_on_each_nm2": {"Ni*": 7.0, "Cl*": 0.9, "NiCl2*": 0.52}, "doubt": "For its gases to leave at 400 °C, the model's crowding has to weaken their binding: Cl2's by at least 2.2 eV. On a real face they may stay, or react in another way.", "one_of_its_routes": "NiCl2(g) → Ni(s) + Cl2(g)", "steps": [{"step": "NiCl2(g) → NiCl2*", "rev-vdW-DF2": [-3.85, 0.0, 3.4, 3.8, 3.8], "r²SCAN+rVV10": [-3.72, 0.0, 3.2, 3.8, 3.8], "optB88-vdW": [-3.7, 0.0, 3.5, 3.8, 3.8], "RPBE": [-2.68, 0.0, 3.9, 3.8, 3.8]}, {"step": "NiCl2* → NiCl* + Cl*", "values": "as above"}, {"step": "NiCl* → Ni* + Cl*", "values": "as above"}, {"step": "2 Cl* → Cl2(g)", "note": "No minimum was found for Cl2*, whose pieces stand for it.", "rev-vdW-DF2": [4.39, 4.39, -31.0, -23.0, -17.4], "r²SCAN+rVV10": [4.93, 4.93, -36.7, -27.7, -21.4], "optB88-vdW": [4.44, 4.44, -31.5, -23.4, -17.7], "RPBE": [3.76, 3.76, -24.2, -17.4, -12.6], "log10_prefactor": 15.7}, {"step": "Ni* → Ni(s)", "values": "as above"}]}, "by_thermodynamics": {"about": "Each reactant's most favourable overall reaction by itself or with the film, whatever its rate, among the calculated solids and this network's gases, by rev-vdW-DF2's free energy at 300 °C.", "NiCl2": {"reaction": "2 NiSi(s) + NiCl2(g) → 3/2 Ni2Si(s) + 1/2 SiCl4(g)", "electronic energy, and free energy at 200, 300 and 400 °C with each gas at 1 bar, in eV": {"rev-vdW-DF2": [-3.32, -2.82, -2.72, -2.62], "r²SCAN+rVV10": [-3.12, -2.62, -2.52, -2.42], "optB88-vdW": [-3.21, -2.71, -2.61, -2.51], "RPBE": [-2.79, -2.29, -2.2, -2.1]}, "agreement": "The functionals agree on the sign at 300 °C, where they differ by up to 0.52 eV, or 21% of its mean size."}, "SiHCl3": {"reaction": "1/4 NiSi(s) + SiHCl3(g) → 1/4 NiSi2(s) + 3/4 SiCl4(g) + 1/2 H2(g)", "electronic energy, and free energy at 200, 300 and 400 °C with each gas at 1 bar, in eV": {"rev-vdW-DF2": [0.0, -0.08, -0.09, -0.1], "r²SCAN+rVV10": [-0.03, -0.1, -0.11, -0.12], "optB88-vdW": [0.03, -0.04, -0.05, -0.06], "RPBE": [0.07, 0.0, -0.01, -0.02]}, "agreement": "The functionals agree on the sign at 300 °C, where they differ by up to 0.10 eV."}, "H2": "none"}, "decomposition_in_the_gas": {"method": "Single points in Gaussian bases in our DFT code, on PBE0-D3(BJ) structures, for the single steps that a search with the learned potential OrbMol-v2 found likeliest. Saddles have transition-state theory's rates, and bonds that break without one a ceiling, from rejoining at every collision. The rates are for 10 Pa of the vapour in 100 Pa of N2, and are forward ones alone, so less is lost where the products rejoin. Surfaces, chains and routes of several steps aren't counted, and can be far faster. Against 5 measured rates of silanes' and aluminium alkyls' eliminations at high pressure, the rates were off by a mean factor of 18.1 in ωB97M-V, 19.8 in PBE0-D3(BJ) and 86.0 in r²SCAN-D4. As free-energy barriers, in ωB97M-V, 8 differences between them of over 0.2 eV (0.68 on average) were 29% off, and 100% had the right sign. So ωB97M-V missed our pass mark (tenfold, with differences under 50% off and 85% right in sign). No transition metal's rate was checked, nor the slowing at low pressure. These rates aren't in the simulation.", "NiCl2": {"fastest_at_400_°C": "NiCl2 → NiCl + Cl", "doubts": ["These are the rates of the route through single NiCl2 alone, and neither the vapour's rate nor a ceiling on it: at 300 °C it's mostly oligomers, which may decompose far faster by themselves."], "log10 of the calculated channels' forward rate per second at 200, 300 and 400 °C": {"ωB97M-V": [-29.8, -21.9, -16.8], "PBE0-D3(BJ)": [-31.4, -23.2, -17.9], "r²SCAN-D4": [-35.1, -26.2, -20.6], "ωB97M(2)": [-28.6, -20.9, -16.0], "CCSD(T)": [-32.5, -24.1, -18.7]}, "notes_on_the_results": {"doubts": ["The splitting of Ni2Cl4 isn't counted as decomposition. In ωB97M-V, under 0.1% of the formula units in 10 Pa are single NiCl2 at 100 °C, and 96.7% at 400 °C. The total lacks their reactions with each other, and the oligomers' own channels."]}}, "SiHCl3": {"fastest_at_400_°C": "SiHCl3 → SiCl2 + HCl", "log10 of the calculated channels' forward rate per second at 200, 300 and 400 °C": {"ωB97M-V": [-18.0, -12.5, -8.6], "PBE0-D3(BJ)": [-16.2, -11.0, -7.4], "r²SCAN-D4": [-15.6, -10.5, -7.0], "ωB97M(2)": [-18.8, -13.1, -9.2], "CCSD(T)": [-18.4, -12.8, -8.9]}}, "H2": {"fastest_at_400_°C": "H2 → 2 H", "log10 of a ceiling on the calculated channels' forward rate per second at 200, 300 and 400 °C": {"ωB97M-V": [-39.8, -31.6, -25.8], "PBE0-D3(BJ)": [-38.0, -30.1, -24.5], "r²SCAN-D4": [-39.4, -31.3, -25.6], "ωB97M(2)": [-39.8, -31.6, -25.8], "CCSD(T)": [-40.2, -31.9, -26.1]}}}}, "simulated_growth": {"about": "Simulated every 25 °C. Growth is the metal's atoms a nm² in the last cycle, and counts from 0.15. It's unlimited, as in chemical vapour deposition, if it's over 30 or if a dose of the precursor by itself still deposits over a quarter as much after 200 to 1,900 s of it, on the shared steps, which lack any traps or routes that this cycle's add. That deposit may then still be changing, by tenfold or more. What one reactant deposits otherwise is named at about that share, and etching is a net loss of the metal. Such rates assume an endless supply of gas. Self-limited growth needn't be saturated, since the cycle may clear the residues that stop a reactant by itself. A window is where growth is self-limited, the metal's share of the deposit is within 9 at.% of the film's, the precursor doesn't go on depositing with its residues, and no foreign solid is named. One is named only if it's favoured at the end of every dose (in unlimited growth, of the precursor's), among the elements and the incomplete set of compounds, nearly all binary, that were calculated. The face also has to hold over one atom a nm² of each of its foreign elements, even if only in whole ligands, so a solid may be favoured within a window too. Of several, the one that gains most for each of its atoms is named, though another may be more stable. All four functionals put every checked deposition from a halide, a carbonyl or RuO4 too far uphill, by about half of its enthalpy's mean size, so a lack of growth, or etching, may be false even where they agree.", "doubt": "For this halide the functionals may err downhill. rev-vdW-DF2's enthalpy of NiCl2(g) → Ni(s) + Cl2(g) at 25 °C is 0.29 eV, 63% under CCSD(T)'s 0.78 (which uses the metal's measured sublimation), and optB88-vdW's is near it. So their growth, above all by the precursor alone, may be false or begin too cold. Any metal from the precursor by itself grows at this compound face's rates, though it would soon cover the face, so such growth may be false. In rev-vdW-DF2 NiCl2's dose is over 10,000 times its vapour pressure at 50 to 275 °C, so it would probably just condense there. The model doesn't let it, so any growth there may be false. In rev-vdW-DF2 at 75 to 400 °C a dose converts or removes nearly all of the main solid in the one layer within reach, so with a deeper reach it might go on. Near or below the simulated amounts of Ni*, DFT's layers rebuild the face or react, so their saturation is unsure, and a real face may go on reacting.", "rev-vdW-DF2": {"outcomes": {"50 °C": "self-limited growth, off the film's composition", "75 to 250 °C": "self-limited growth, off the film's composition; a dose converts or removes nearly all of the main solid within reach, so the amounts may depend on that assumed depth", "275 to 300 °C": "unlimited growth, off the film's composition, with solid NiCl2 favoured; a dose converts or removes nearly all of the main solid within reach, so the amounts may depend on that assumed depth", "325 to 650 °C": "unlimited growth, off the film's composition; a dose converts or removes nearly all of the main solid within reach, so the amounts may depend on that assumed depth"}, "°C": [100, 150, 200, 250, 300, 350, 400], "Ni in a cycle": [9.6, 8.7, 11, 15, 24, 32, 36], "Si in a cycle": [4.8, 4.4, 5.6, 7.4, 12, 16, 18], "Ni from the precursor alone": [0.006, 0.089, 0.76, 3.0, 6.7, 11, 16]}, "r²SCAN+rVV10": {"outcomes": {"50 to 125 °C": "self-limited growth, off the film's composition", "150 to 650 °C": "self-limited growth, off the film's composition; a dose converts or removes nearly all of the main solid within reach, so the amounts may depend on that assumed depth"}, "°C": [100, 150, 200, 250, 300, 350, 400], "Ni in a cycle": [5.8, 6.1, 7.6, 8.4, 16, 17, 19], "Si in a cycle": [0.03, 3.0, 3.8, 4.2, 8.1, 8.9, 9.7], "Ni from the precursor alone": [0, 0, 0.024, 0, 0, 0, 0]}, "optB88-vdW": {"outcomes": {"50 to 500 °C": "self-limited growth, off the film's composition; a dose converts or removes nearly all of the main solid within reach, so the amounts may depend on that assumed depth", "525 to 650 °C": "unlimited growth, off the film's composition; a dose converts or removes nearly all of the main solid within reach, so the amounts may depend on that assumed depth"}, "°C": [100, 150, 200, 250, 300, 350, 400], "Ni in a cycle": [8.7, 9.5, 11, 16, 20, 20, 22], "Si in a cycle": [4.3, 4.8, 5.4, 8.2, 10, 11, 12], "Ni from the precursor alone": [0, 0.016, 0.068, 0.3, 0.74, 2.3]}, "RPBE": {"outcomes": {"50 to 75 °C": "no growth of NiSi", "100 to 450 °C": "self-limited growth, off the film's composition", "475 to 600 °C": "self-limited growth, off the film's composition; a dose converts or removes nearly all of the main solid within reach, so the amounts may depend on that assumed depth", "625 °C": "unlimited growth, off the film's composition; a dose converts or removes nearly all of the main solid within reach, so the amounts may depend on that assumed depth", "650 °C": "unlimited growth, off the film's composition"}, "°C": [100, 150, 200, 250, 300, 350, 400], "Ni in a cycle": [0.22, 0.3, 0.44, 1.6, 2.6, 3.3], "Si in a cycle": [0, 0.041, 0.17, 0.65, 1.0, 1.0, 1.2], "Ni from the precursor alone": [-0.0098, -0.24, 0, 0, 0, 0, 0], "still_changing_in_the_last_cycle": "50 °C", "at_75_°C_where_the_cycles_give_no_growth": {"left_on_each_nm2": {"Ni*": 7.0, "NiCl*": 4.6, "H*": 2.6, "NiCl2*": 0.24}, "most_limiting_step": "NiCl2* + H* → NiCl* + HCl*, in the dose and purge of NiCl2. Its barrier on the bare face is 1.11 eV. Made ten times faster both ways, it raises the growth a few cycles later from 0.085 to 0.19, the most of 7 tried that pile up no residue. Over the last 20 of 200 more cycles the mean growth is 0.18 with that haste, and 0.085 without."}}, "rev-vdW-DF2, if every adsorbate crowds every other": {"50 to 150 °C": "no growth of NiSi, with solid NiCl2 favoured", "175 to 300 °C": "unlimited growth, off the film's composition, with solid NiCl2 favoured", "325 to 650 °C": "unlimited growth, off the film's composition"}, "rev-vdW-DF2, if a metal atom can join or leave the film with one halogen, as at a kink": {"50 °C": "self-limited growth, off the film's composition", "75 to 250 °C": "self-limited growth, off the film's composition; a dose converts or removes nearly all of the main solid within reach, so the amounts may depend on that assumed depth", "275 to 300 °C": "unlimited growth, off the film's composition, with solid NiCl2 favoured; a dose converts or removes nearly all of the main solid within reach, so the amounts may depend on that assumed depth", "325 to 650 °C": "unlimited growth, off the film's composition; a dose converts or removes nearly all of the main solid within reach, so the amounts may depend on that assumed depth"}}, "one_simulated_cycle": {"about": "Cycle 4 of rev-vdW-DF2's simulation at 150 °C, on each nm². Only the largest amounts are given.", "doses": [{"dose": "NiCl2", "gases_given_off_less_taken_up": {"SiCl4(g)": 4.7, "[NiCl2]2(g)": -4.4, "SiHCl3(g)": 0.42, "Cl2(g)": 0.38, "HCl(g)": 0.2, "NiCl2(g)": 0.033}, "left_after_its_purge": {"Ni*": 7.0, "NiCl2*": 3.1, "Cl*": 2.6}, "change_in_solids": {"Ni2Si(s)": -5.0, "Ni3Si(s)": 3.5, "Ni31Si12(s)": 0.052, "Ni(s)": 0.04}}, {"dose": "SiHCl3", "gases_given_off_less_taken_up": {"SiHCl3(g)": -35, "SiCl4(g)": 25, "H2(g)": 17, "SiH2Cl2(g)": 0.1, "HCl(g)": 0.04}, "left_after_its_purge": {"Cl*": 5.5, "SiCl2*": 3.2, "SiCl*": 1.5, "H*": 0.25, "NiCl*": 0.066}, "change_in_solids": {"Ni2Si(s)": 9.2, "Ni3Si(s)": -3.5, "Ni31Si12(s)": -0.048, "Ni(s)": -0.04}}, {"dose": "H2", "gases_given_off_less_taken_up": {"H2(g)": -0.32, "SiHCl3(g)": 0.24, "SiCl4(g)": 0.13, "HCl(g)": 0.022}, "left_after_its_purge": {"Cl*": 5.4, "SiCl2*": 2.5, "SiCl*": 1.8, "H*": 0.62, "NiCl*": 0.052}, "change_in_solids": {"Ni2Si(s)": 0.033}}]}, "simulated_window_up_to_400_°C": {"rev-vdW-DF2": "none", "r²SCAN+rVV10": "none", "optB88-vdW": "none", "RPBE": "none", "agreement": "No functional has one.", "rev-vdW-DF2, if every adsorbate crowds every other": "none", "rev-vdW-DF2, if a metal atom can join or leave the film with one halogen, as at a kink": "none", "self-limited growth, without the window's other conditions": {"rev-vdW-DF2": "50 to 250 °C", "r²SCAN+rVV10": "50 to 400 °C", "optB88-vdW": "50 to 400 °C", "RPBE": "100 to 400 °C"}}}